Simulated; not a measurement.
{"material": "amorphous SiO₂/largely crystalline HfO₂ with an oxide layer of 50% B and 50% Sr", "family": "dipole layers between amorphous silica and largely crystalline hafnia", "design": {"dopant": "B", "codopant": "Sr", "share": 50}, "added_cations_1e14_per_cm2": {"B": 3.63, "Sr": 3.63}, "method": "Learned potentials made this structure. NEP89 quenched the two films, and PET-MAD relaxed them, and then, with every mass set to 25 u, melted the middle of the stack at 5000 K, held it at 3200 K for 4.5 ps, cooled it to 1400 K in 9 ps and then to 100 K, and relaxed it. r²SCAN at 500 eV (PAW, Γ point, dipole correction) then relaxed it for up to 12 steps, towards 0.12 eV/Å. Atoms tagged 0 stayed where the potentials put them, and those tagged 2 moved as one body. The undoped stacks' and crystalline oxides' values were calculated beforehand in the DFT code, with the same PAW files. A threshold shift is the vacuum step of a blank, which is the same stack with a layer of HfO₂, less this stack's.", "check_against_measurements": "This method missed its check: for six elements, differences between mean shifts were 0.32 V off, where 0.25 was allowed and predicting no change gives 0.44. That supports a large change's direction, and not its size. The other quantities are unchecked. No measured shift was compared for B. Measured with Sr alone, in other stacks: the most negative of five caps of unknown dose (Kirsch et al., Applied Physics Letters, 2008), whose shifts were 0.25 to 0.6 V in size (Sivasubramani et al., VLSI Symposium 2007).", "limits": "There is no silicon channel, gate metal or fixed charge, and the layer was put at the interface by hand. The potentials have no explicit long-range electrostatics. PET-MAD's energies favour large dipoles more than r²SCAN's do, so it probably exaggerates differences between layers. The slab's free faces can set its gap. The melt's height is fixed by an assumed volume for each oxide, which the added thickness mostly repeats.", "note": "This is one small glass. Its step scatters from glass to glass by 0.6 to 1.2 V, depending on the layer, so only the mean of many is a prediction. A state's shares are as the DFT code divides it among the atoms, and another division would give other shares.", "zero_of_the_shifts": "The blank only adds HfO₂ to HfO₂, which should shift nothing, yet its vacuum step lies 0.26 ± 0.05 V from that of the stack with no layer, for an unknown cause. So the zero of these shifts is unsure by about that much, and those from the blank were mostly more negative than the measured ones.", "threshold_shift_of_all_cells_V": {"mean": -0.779, "standard_error": 0.09, "cells": 127, "mean_from_the_stack_with_no_layer": -0.516}, "r2SCAN": {"vacuum_step_hafnia_less_silica_eV": -0.298, "slab_gap_eV": 3.925, "highest_filled_state_shares": {"Si": 0.0, "O": 0.95, "Hf": 0.05, "Sr": 0.0, "B": 0.0}, "lowest_empty_state_shares": {"Si": 0.0, "O": 0.46, "Hf": 0.53, "Sr": 0.01, "B": 0.0}, "threshold_shift_V": -1.555, "largest_force_left_eV_per_angstrom": 0.099, "dopants": {"B": {"effective_coordination_number": 2.99, "oxygen_bond_angstrom": 1.377, "share_of_its_oxygens_on_Si": 0.08, "share_of_its_oxygens_on_Hf": 0.83}, "Sr": {"effective_coordination_number": 6.34, "oxygen_bond_angstrom": 2.593, "share_of_its_oxygens_on_Si": 0.39, "share_of_its_oxygens_on_Hf": 0.65}}, "Si_O_Si_bridges": 45, "oxygens_on_one_Si": 6, "O_O_bonds": 0}, "structure_from_the_learned_potentials": {"cell_angstrom": [10.5, 10.5, 29.0], "elements": "Si Si Si O O O O O Si O O O O O O O O O Si O Si O O O Si O O O O O Si O Si O O Si Si O Si Si Si O O O Si O O O Si O O Si O Si Si O O O O O O O O Si O O O Si Si O Si Si Hf O O Hf Hf O Hf O O O O O O Hf O Hf O Hf Hf O O Hf Hf O O O O Hf O O Hf O O O O Hf Hf Hf O Hf O O O O O Hf O O O O O Hf O Hf Hf O Hf O O O Hf O Hf O O O O O Hf O O O O O Sr O B O Sr Sr O O Sr B O O O B O B", "tags": "101000110010010110110100101010110101100011110110011011010001100101011000122122212221121222221212122211121121112211112121112121221111222221211121111111111111111111", "positions_angstrom": [[4.668, 8.247, 11.342], [5.356, 6.507, 5.961], [5.508, 1.653, 9.327], [4.18, 5.397, 5.8], [1.628, 4.806, 5.728], [1.114, 8.47, 7.895], [4.414, 2.413, 10.253], [5.576, 4.394, 12.297], [8.049, 5.33, 6.173], [6.78, 2.412, 8.626], [1.853, 3.185, 9.848], [6.089, 2.103, 6.109], [2.906, 4.525, 8.024], [2.894, 2.225, 12.239], [0.042, 10.028, 6.096], [8.153, 3.783, 11.85], [4.711, 6.849, 12.212], [6.75, 5.894, 5.368], [2.968, 5.582, 9.208], [5.573, 9.254, 12.233], [1.043, 8.726, 6.303], [5.41, 8.048, 9.919], [2.514, 9.02, 5.744], [9.442, 9.755, 8.429], [0.768, 1.96, 9.495], [4.476, 9.098, 7.647], [3.137, 8.656, 11.156], [7.927, 3.803, 6.681], [1.516, 9.634, 12.986], [8.487, 1.21, 6.878], [9.467, 3.942, 10.939], [1.884, 0.904, 10.161], [0.017, 8.71, 9.053], [7.461, 5.797, 13.578], [3.513, 2.834, 6.087], [2.873, 2.152, 10.632], [7.095, 4.392, 12.959], [0.571, 7.324, 5.642], [4.574, 1.642, 6.46], [4.758, 7.742, 8.481], [3.964, 1.887, 13.481], [0.186, 4.586, 11.907], [6.139, 0.577, 10.4], [5.332, 1.268, 12.883], [0.358, 5.767, 6.081], [9.956, 2.484, 10.336], [0.655, 9.103, 10.472], [5.62, 6.753, 7.544], [9.351, 6.058, 8.607], [1.618, 5.797, 10.059], [9.089, 4.903, 9.703], [4.083, 9.208, 6.066], [4.199, 5.185, 10.205], [1.409, 5.664, 11.648], [9.804, 0.37, 7.3], [9.624, 7.408, 9.4], [4.896, 7.964, 5.342], [0.142, 5.61, 7.702], [4.504, 1.344, 8.065], [7.753, 0.224, 12.636], [2.787, 5.052, 12.35], [0.369, 1.413, 8.005], [4.37, 0.25, 5.642], [4.34, 5.293, 11.807], [9.456, 5.36, 5.346], [1.163, 7.148, 12.203], [3.315, 7.041, 8.647], [1.59, 8.685, 11.737], [6.264, 0.247, 12.017], [8.207, 6.273, 7.493], [3.06, 4.377, 6.401], [7.349, 2.369, 7.09], [9.165, 7.693, 18.524], [9.793, 5.125, 23.602], [6.296, 7.932, 23.657], [6.523, 2.167, 18.095], [1.046, 9.083, 23.226], [9.795, 10.375, 23.603], [8.043, 3.833, 23.231], [2.603, 0.461, 19.754], [1.045, 7.613, 21.836], [1.043, 5.089, 21.644], [2.793, 5.126, 23.598], [4.696, 2.217, 19.019], [8.171, 3.344, 17.738], [2.795, 1.25, 22.128], [7.662, 1.363, 15.534], [8.046, 9.082, 23.231], [6.291, 2.683, 23.658], [6.294, 1.246, 22.133], [1.044, 3.833, 23.226], [8.042, 2.362, 21.844], [6.692, 3.344, 19.825], [2.795, 6.5, 22.128], [8.359, 4.499, 19.458], [4.553, 10.339, 21.645], [5.07, 8.199, 16.925], [2.795, 7.936, 23.653], [4.55, 5.09, 21.646], [4.545, 3.833, 23.228], [3.061, 0.941, 14.405], [7.232, 8.303, 18.398], [1.614, 10.181, 14.975], [8.045, 7.612, 21.842], [3.088, 8.806, 15.671], [1.646, 0.499, 16.837], [8.044, 5.086, 21.648], [5.977, 6.544, 17.969], [1.978, 8.954, 19.726], [3.355, 0.983, 17.927], [4.547, 7.614, 21.84], [9.792, 1.247, 22.13], [10.181, 8.969, 14.854], [0.232, 4.278, 15.892], [2.458, 6.891, 20.013], [6.088, 6.002, 19.934], [8.044, 10.337, 21.648], [4.21, 4.177, 16.127], [6.294, 5.123, 23.605], [2.723, 3.894, 19.902], [5.241, 0.442, 17.244], [9.758, 6.317, 19.929], [1.043, 10.339, 21.644], [8.718, 0.013, 14.399], [9.798, 7.935, 23.654], [6.86, 9.769, 17.069], [4.548, 9.083, 23.228], [1.042, 2.362, 21.837], [1.23, 5.067, 19.526], [2.463, 5.095, 15.63], [3.153, 9.043, 18.066], [10.18, 3.703, 19.482], [6.296, 6.497, 22.132], [4.545, 2.364, 21.838], [9.794, 6.498, 22.13], [6.295, 10.373, 23.607], [2.796, 10.376, 23.596], [7.224, 3.253, 14.152], [2.792, 2.686, 23.652], [1.235, 5.57, 17.624], [4.687, 4.116, 19.819], [3.184, 2.743, 16.948], [9.795, 2.685, 23.655], [7.674, 0.631, 18.357], [5.878, 5.713, 16.089], [4.103, 3.28, 14.26], [1.39, 3.173, 14.173], [7.235, 9.243, 15.138], [3.722, 8.657, 16.859], [10.442, 1.06, 14.646], [5.754, 7.49, 14.449], [9.979, 1.613, 17.494], [5.994, 2.888, 16.169], [4.548, 5.018, 18.06], [8.464, 5.135, 15.818], [9.669, 8.64, 16.078], [7.972, 5.935, 18.049], [0.184, 8.877, 19.081], [9.646, 7.374, 16.584], [6.912, 2.483, 15.243], [9.127, 9.667, 16.835], [1.291, 4.999, 16.389]]}, "structure_after_r2SCAN": {"cell_angstrom": [10.5, 10.5, 29.0], "elements": "Si Si Si O O O O O Si O O O O O O O O O Si O Si O O O Si O O O O O Si O Si O O Si Si O Si Si Si O O O Si O O O Si O O Si O Si Si O O O O O O O O Si O O O Si Si O Si Si Hf O O Hf Hf O Hf O O O O O O Hf O Hf O Hf Hf O O Hf Hf O O O O Hf O O Hf O O O O Hf Hf Hf O Hf O O O O O Hf O O O O O Hf O Hf Hf O Hf O O O Hf O Hf O O O O O Hf O O O O O Sr O B O Sr Sr O O Sr B O O O B O B", "tags": "101000110010010110110100101010110101100011110110011011010001100101011000122122212221121222221212122211121121112211112121112121221111222221211121111111111111111111", "positions_angstrom": [[4.61, 8.242, 11.345], [5.356, 6.507, 5.961], [5.484, 1.682, 9.334], [4.18, 5.397, 5.8], [1.628, 4.806, 5.728], [1.114, 8.47, 7.895], [4.369, 2.46, 10.224], [5.52, 4.374, 12.278], [8.049, 5.33, 6.173], [6.78, 2.412, 8.626], [1.794, 3.209, 9.821], [6.089, 2.103, 6.109], [2.906, 4.525, 8.024], [2.788, 2.266, 12.201], [0.042, 10.028, 6.096], [8.106, 3.806, 11.857], [4.679, 6.841, 12.198], [6.75, 5.894, 5.368], [2.949, 5.587, 9.207], [5.477, 9.271, 12.238], [1.043, 8.726, 6.303], [5.376, 8.059, 9.928], [2.514, 9.02, 5.744], [9.442, 9.755, 8.429], [0.73, 1.966, 9.5], [4.476, 9.098, 7.647], [3.073, 8.633, 11.188], [7.927, 3.803, 6.681], [1.393, 9.63, 12.998], [8.487, 1.21, 6.878], [9.416, 3.94, 10.937], [1.868, 0.92, 10.131], [0.017, 8.71, 9.053], [7.361, 5.813, 13.581], [3.513, 2.834, 6.087], [2.828, 2.186, 10.604], [7.025, 4.401, 12.963], [0.571, 7.324, 5.642], [4.574, 1.642, 6.46], [4.758, 7.742, 8.481], [3.796, 1.915, 13.483], [0.141, 4.594, 11.882], [6.058, 0.606, 10.424], [5.164, 1.265, 12.901], [0.358, 5.767, 6.081], [9.91, 2.478, 10.338], [0.628, 9.12, 10.469], [5.62, 6.753, 7.544], [9.351, 6.058, 8.607], [1.593, 5.818, 10.045], [9.064, 4.894, 9.684], [4.083, 9.208, 6.066], [4.172, 5.184, 10.199], [1.361, 5.676, 11.633], [9.804, 0.37, 7.3], [9.623, 7.408, 9.392], [4.896, 7.964, 5.342], [0.142, 5.61, 7.702], [4.504, 1.344, 8.065], [7.617, 0.284, 12.657], [2.738, 5.08, 12.326], [0.369, 1.413, 8.005], [4.37, 0.25, 5.642], [4.294, 5.288, 11.802], [9.456, 5.36, 5.346], [1.072, 7.147, 12.195], [3.315, 7.041, 8.647], [1.519, 8.683, 11.759], [6.133, 0.278, 12.046], [8.207, 6.273, 7.493], [3.06, 4.377, 6.401], [7.349, 2.369, 7.09], [8.885, 7.735, 18.535], [9.472, 5.117, 23.587], [5.976, 7.924, 23.642], [6.252, 2.223, 18.076], [0.726, 9.075, 23.211], [9.474, 10.367, 23.588], [7.723, 3.824, 23.216], [2.296, 0.509, 19.767], [0.724, 7.605, 21.821], [0.723, 5.081, 21.629], [2.473, 5.117, 23.582], [4.43, 2.225, 19.044], [7.875, 3.428, 17.705], [2.474, 1.241, 22.112], [7.459, 1.393, 15.565], [7.726, 9.074, 23.215], [5.971, 2.674, 23.643], [5.973, 1.238, 22.118], [0.724, 3.825, 23.21], [7.722, 2.354, 21.829], [6.405, 3.395, 19.797], [2.475, 6.491, 22.112], [8.07, 4.545, 19.451], [4.233, 10.33, 21.63], [4.811, 8.246, 16.946], [2.475, 7.927, 23.638], [4.23, 5.081, 21.631], [4.225, 3.825, 23.213], [2.857, 0.986, 14.385], [6.973, 8.364, 18.397], [1.414, 10.214, 14.997], [7.725, 7.604, 21.826], [2.825, 8.846, 15.722], [1.414, 0.568, 16.824], [7.723, 5.078, 21.632], [5.712, 6.588, 17.961], [1.69, 9.004, 19.764], [3.121, 1.013, 17.958], [4.227, 7.605, 21.824], [9.472, 1.239, 22.115], [9.993, 9.01, 14.88], [-0.01, 4.11, 15.948], [2.142, 6.901, 19.993], [5.773, 6.042, 19.919], [7.724, 10.329, 21.633], [3.975, 4.211, 16.101], [5.974, 5.115, 23.59], [2.42, 3.922, 19.825], [5.002, 0.496, 17.236], [9.46, 6.339, 19.922], [0.723, 10.33, 21.628], [8.532, 0.054, 14.436], [9.477, 7.926, 23.638], [6.634, 9.84, 17.078], [4.228, 9.075, 23.213], [0.722, 2.354, 21.821], [0.937, 5.114, 19.509], [2.173, 5.038, 15.6], [2.916, 9.102, 18.112], [9.881, 3.729, 19.453], [5.976, 6.488, 22.116], [4.225, 2.356, 21.823], [9.474, 6.49, 22.114], [5.975, 10.365, 23.591], [2.476, 10.368, 23.581], [7.123, 3.263, 14.151], [2.472, 2.677, 23.636], [0.938, 5.556, 17.586], [4.388, 4.144, 19.795], [3.009, 2.753, 16.916], [9.475, 2.676, 23.64], [7.427, 0.715, 18.355], [5.648, 5.764, 16.07], [3.932, 3.327, 14.22], [1.182, 3.142, 14.151], [7.027, 9.278, 15.147], [3.475, 8.706, 16.904], [10.248, 1.101, 14.605], [5.6, 7.526, 14.458], [9.769, 1.82, 17.435], [5.776, 2.936, 16.114], [4.311, 5.03, 18.02], [8.276, 5.182, 15.848], [9.459, 8.689, 16.101], [7.7, 6.001, 18.047], [-0.076, 8.899, 19.078], [9.418, 7.424, 16.606], [6.734, 2.522, 15.244], [8.895, 9.728, 16.821], [1.023, 4.918, 16.389]]}, "run_times": ["melt and quench of 2 cells with the learned potential PET-MAD, 64 runs (162 atoms): 2,868 to 6,389 s each on 4 vCPUs (AMD EPYC).", "r²SCAN relaxation, 128 runs (162 atoms): 114 to 1,656 s each on 16 vCPUs (AMD EPYC, Intel Xeon).", "HSE06 single point, 4 runs (162 atoms): 556 to 766 s each on 16 vCPUs (AMD EPYC, Intel Xeon)."]}